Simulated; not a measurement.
{"formula": "Zn2InTeO6", "space_group": "C2/c", "property": "band gap", "method": {"name": "HSE06, without phonons or spin–orbit coupling", "program": "dft", "known_error": "We have no test on such magnets, and in our tests on 44 magnetic insulators of 3d metals HSE06 missed the measured gap by 0.7 eV on average."}, "notes": ["HSE06's band edges were sought on its k-mesh, at points where the ground state's bands lie at or near their edges, and where its own levels pointed to a narrower gap. So a place that symmetry doesn't fix is usually taken from those bands, and is only rough.", "HSE06 with spin–orbit coupling isn't set up here for magnets.", "Spin–orbit coupling, which is left out, may change this gap.", "Coordinates of k are in the reciprocal axes of the conventional cell.", "The remaining notes are on the crystal's structure and ground state.", "r²SCAN can choose the wrong magnetic order, or give one to a crystal that really has none."], "caution": "The crystal's structure or ground state is in some doubt; see the notes after the results.", "values": {"band_gap_eV": 0.9, "gap_type": "indirect", "valence_top_at": "near k = (0.9, 0, 0.36)", "conduction_bottom_at": "Γ", "least_direct_gap_eV": 1.19, "least_direct_gap_at": "zone-boundary point k = (0.5, 0.5, 0)", "band_gap_with_spin_orbit_eV": null, "sizes_of_the_largest_moments_within_atomic_spheres_μB": {"O": 0.12, "Te": 0.11}}, "structure": {"cell": {"a": 9.806, "b": 9.432, "c": 5.549, "beta": 98.74}, "sites": [["Zn", "8f", 0.1839, 0.0929, 0.3093], ["In", "4e", 0, 0.4101, 0.25], ["Te", "4e", 0, 0.7781, 0.25], ["O", "8f", 0.1063, 0.2427, 0.0911], ["O", "8f", 0.1134, 0.4091, 0.6202], ["O", "8f", 0.1276, 0.0864, 0.6385]], "relaxed_in": "r²SCAN", "starting_structure": "a calculated one from the Alexandria database"}, "ground_state": {"method": "r²SCAN", "program": "dft", "energy_above_hull_meV_per_atom": 119, "band_gap_eV": 0.23, "band_gap_with_spin_orbit_eV": 0.23, "magnetic_order": "antiferromagnetic"}, "notes_on_the_results": {"notes": ["The remaining notes are on the crystal's structure and ground state.", "By the formula's charges, its Te has a partly filled s shell, so in the real crystal those ions may split into two valences, and have no moments. In our tests the lowest forms of BaBiO₃, SrBiO₃ and BiO₂ had two Bi sites and no moments."]}, "run_times": {"this_property": ["HSE06 single point with band energies, 2 runs (20 atoms, 36 k-points, spin-polarised): 81 s (bands at 8 k-points) and 88 s (bands at 7 k-points) on 16 vCPUs (AMD EPYC)."]}}